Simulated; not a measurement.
{"formula": "YRuAl11", "space_group": "C2/m", "property": "Mössbauer parameters", "of": {"nucleus": "99Ru"}, "method": {"name": "r²SCAN", "program": "dft", "known_error": "In our tests its isomer shifts missed 11 measured ones by 0.06 mm/s on average, of a range of 1.9."}, "notes": ["The parameters are for atoms at rest. Velocities are for the γ ray of 89.4 keV. The coupling is eQVzz, for the excited level's tabulated quadrupole moment Q of +231 mb (Stone, IAEA, INDC(NDS)-0833, 2021).", "The isomer shift is against Ru metal, from the density at the nucleus by a straight line that is fitted to the measured shifts of 11 sites. Four of those are complex ions, which we calculated in salts of our own choice. We haven't compared this nucleus's calculated couplings with measured ones."], "caution": "Some of these results are doubtful; see the notes after them.", "values": {"sites": {"Ru": {"isomer_shift_mm_per_s": -0.39, "quadrupole_coupling_mm_per_s": -0.13, "Vzz_1e21_V_per_m2": -1.71, "asymmetry": 0.79, "Vzz_axis": "along b"}}}, "structure": {"cell": {"a": 5.189, "b": 12.604, "c": 7.042, "beta": 110.63}, "sites": [["Y", "2a", 0, 0, 0], ["Ru", "2d", 0, 0.5, 0.5], ["Al", "2c", 0, 0, 0.5], ["Al", "4e", 0.25, 0.25, 0], ["Al", "8j", 0.1077, 0.3916, 0.225], ["Al", "8j", 0.1869, 0.1736, 0.3591]], "relaxed_in": "r²SCAN", "starting_structure": "a calculated one from the Alexandria database"}, "ground_state": {"method": "r²SCAN", "program": "dft", "energy_above_hull_meV_per_atom": 62, "magnetic_order": "none"}, "notes_on_the_results": {"notes": ["At Ru, a coarser mesh of k-points changes the quadrupole coupling by 0.01 mm/s.", "By Löwdin's projections, Ru's d orbitals hold 7.71 electrons, and dxy + dx²−y² − (dxz + dyz)/2 − dz² is −0.01, with z along the axis of Vzz. These counts move charge from anions to cations, so they compare only between sites with like neighbours, and to about 0.03 electron. A positive imbalance makes Vzz more positive, but uneven p orbitals, which aren't counted, often outweigh it."]}, "run_times": {"this_property": ["r²SCAN single point with electric field gradients, 2 runs (13 atoms): 8 s (450 k-points) and 14 s (900 k-points) on 16 vCPUs (AMD EPYC).", "r²SCAN single point (13 atoms, 450 k-points): 10 s on 16 vCPUs (AMD EPYC).", "Together these used 8.5 vCPU-minutes."]}}